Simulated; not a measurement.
{"formula": "CaH4C4O6", "space_group": "C222_1", "property": "dielectric response", "method": {"name": "r²SCAN perturbation theory, at 0 K", "program": "dft"}, "notes": ["Harmonic stretches of bonds to H lie several per cent above the real ones.", "Any group that turns in the real crystal, and would add to the static permittivity, is held here in one orientation.", "The indices and the reflectance, at normal incidence, hold well below the gap and above the vibrations, and the polarisability is by Clausius and Mossotti's relation. A single permittivity is a mean over directions, and the single index and the reflectance follow from the mean electronic permittivity. The principal indices are listed lowest first, and the birefringence is their spread.", "Tensors have x along a and y in the plane of a and b, and a Born tensor is that of the atom at its site's listed position, with a row for each direction of the field. An element's sites are numbered in the structure's order.", "The listed frequencies are harmonic, at Γ and transverse, with each degenerate set given once. Stability away from Γ wasn't calculated.", "The static permittivity is for a cell that keeps its shape, so it leaves out any part from a piezoelectric strain.", "The remaining notes are on the crystal's structure and ground state.", "The gap in r²SCAN is typically 20 to 30% too narrow, by our tests."], "structure": {"cell": {"a": 7.64, "b": 9.894, "c": 7.206}, "sites": [["Ca", "4b", 0, 0.0883, 0.25], ["H", "8c", -0.0043, 0.3828, 0.5421], ["H", "8c", 0.1597, 0.4502, 0.2614], ["C", "8c", 0.0681, 0.3623, 0.6702], ["C", "8c", 0.1571, 0.2253, 0.6462], ["O", "8c", 0.0679, 0.1323, 0.5738], ["O", "8c", 0.1873, 0.2856, 0.2021], ["O", "8c", 0.2002, 0.4588, 0.7019]], "relaxed_in": "r²SCAN", "starting_structure": "a measured one from the Crystallography Open Database"}, "values": {"static_permittivity": 5.5, "electronic_permittivity": 2.71, "ionic_permittivity": 2.79, "refractive_index": 1.65, "principal_refractive_indices": [1.549, 1.678, 1.708], "birefringence": 0.159, "reflectance_below_the_gap": 0.06, "electronic_polarisability_Å3_per_formula_unit": 11.8, "static_permittivity_tensor": [[5.27, 0, 0], [0, 5.73, 0], [0, 0, 5.49]], "electronic_permittivity_tensor": [[2.92, 0, 0], [0, 2.81, 0], [0, 0, 2.4]], "born_charges_e": [{"site": "Ca", "mean": 2.58, "tensor": [[2.85, 0, 0.24], [0, 2.49, 0], [0.06, 0, 2.39]]}, {"site": "H1", "mean": 0.0, "tensor": [[0.01, 0.04, -0.03], [-0.04, 0.01, 0.03], [-0.03, 0.03, -0.01]]}, {"site": "H2", "mean": 0.7, "tensor": [[0.27, -0.39, -0.07], [-0.03, 1.33, 0.29], [-0.02, 0.26, 0.51]]}, {"site": "C1", "mean": 0.48, "tensor": [[0.59, 0.72, 0.13], [0.91, 0.46, -0.2], [0.02, -0.03, 0.41]]}, {"site": "C2", "mean": 1.68, "tensor": [[2.55, 0.02, 0.8], [0.09, 1.68, 0.48], [0.71, 0.68, 0.79]]}, {"site": "O1", "mean": -1.46, "tensor": [[-1.36, -0.64, -0.43], [-0.36, -1.72, -0.36], [-0.35, -0.61, -1.3]]}, {"site": "O2", "mean": -1.48, "tensor": [[-2.26, 0.24, 0.49], [-0.01, -1.36, -0.04], [0.44, -0.01, -0.84]]}, {"site": "O3", "mean": -1.21, "tensor": [[-1.22, -0.64, -0.16], [-0.38, -1.65, -0.2], [-0.01, -0.16, -0.75]]}], "infrared_active_frequencies_cm-1": [58, 111, 123, 129, 131, 151, 171, 173, 176, 189, 213, 231, 239, 244, 283, 299, 310, 311, 316, 343, 362, 395, 425, 427, 429, 536, 561, 571, 655, 692, 700, 729, 756, 764, 770, 814, 815, 955, 956, 960, 1034, 1090, 1097, 1098, 1233, 1241, 1254, 1273, 1280, 1310, 1345, 1347, 1414, 1441, 1457, 1462, 1598, 1598, 1622, 3022, 3032, 3034, 3252, 3254, 3258], "permittivity_that_each_adds": [0.11, 0.18, 0.0, 0.05, 0.0, 0.05, 0.26, 0.11, 0.0, 0.32, 0.0, 0.4, 0.33, 0.02, 0.02, 0.0, 0.14, 0.01, 0.01, 0.15, 0.0, 0.01, 0.0, 0.0, 0.01, 0.07, 0.02, 0.0, 0.02, 0.07, 0.0, 0.0, 0.0, 0.0, 0.03, 0.02, 0.01, 0.0, 0.0, 0.0, 0.0, 0.0, 0.02, 0.02, 0.0, 0.05, 0.01, 0.0, 0.01, 0.05, 0.0, 0.01, 0.0, 0.02, 0.01, 0.0, 0.07, 0.02, 0.01, 0.0, 0.0, 0.0, 0.0, 0.04, 0.0], "other_optical_frequencies_cm-1": [109, 140, 157, 188, 224, 292, 400, 430, 541, 653, 711, 768, 962, 1036, 1102, 1261, 1325, 1400, 1446, 1595, 3020, 3253], "highest_polar_longitudinal_frequency_cm-1": 3321}, "ground_state": {"method": "r²SCAN", "program": "dft", "energy_above_hull_meV_per_atom": 137, "magnetic_order": "none"}, "notes_on_the_results": {"notes": ["Of the 2.79 that the ions add to the mean permittivity, 0.40 comes from the vibration at 231 cm⁻¹ (kinetic energy 57% O and 35% Ca), 0.33 from that at 239 cm⁻¹ (56% O and 37% Ca) and 0.32 from that at 189 cm⁻¹ (58% O, 31% Ca and 10% C). The lowest vibration that adds 0.1 or more is at 58 cm⁻¹ (55% O, 26% C and 17% Ca), and adds 0.11. The polar vibrations' mean frequency, weighted by what each adds and taken over inverse squares, is 174 cm⁻¹.", "The lowest optical vibration's kinetic energy is 55% O, 26% C and 17% Ca, and the highest one's 93% H."], "on_the_method": {"known_error": "In our tests against measurements, in r²SCAN, electronic permittivities of main-group and closed-shell compounds were typically 4% too high (65 crystals), and static ones under 20 were 4% off (85, mostly measured at room temperature), but no tested crystal was molecular or hydrogen-bonded."}}, "run_times": {"this_property": ["r²SCAN DFPT Γ-point phonons, permittivity and Born charges with their ground state (30 atoms, 36 k-points, further k-points of its own for the field's response): 97 s on 16 vCPUs (Intel Xeon)."]}}